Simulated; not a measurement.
{"formula": "AgAlO2", "space_group": "P6_3/mmc", "property": "surface energy and band edges", "of": {"face": "(1 0 -1 1)", "terminations": ["O, with Ag (out of AgO) at 0.42 Å and Al at 0.62 Å beneath it as cut", "O (out of AgO), with Al at 1.00 Å beneath it as cut"]}, "method": {"name": "r²SCAN on a slab", "program": "dft"}, "notes": ["The cut isn't flat, but goes round some atoms.", "The cut breaks 11.1 Ag–Ag (2.88 Å), 11.1 Al–O (1.92 Å) and 2.8 Ag–O (2.11 Å) bonds per nm², for the two new faces together.", "The Ag–Ag pairs were taken for bonds by their distances alone. Here those atoms are at most weakly bonded to each other, so those pairs are better read as contacts.", "The slab's two sides differ, so its energy and stress are their means, and any pair of numbers is in the order of the terminations.", "The slab is bare and stoichiometric. A learned potential (PET-OMat) chose its cut.", "The remaining notes are on the crystal's structure and ground state.", "r²SCAN puts Cu's and Ag's filled d levels too high, so such a compound's gap is typically 0.8 to 1.5 eV too narrow, and can close."], "caution": "Some of these results are doubtful; see the notes after them.", "values": {"mean_surface_energy_J_per_m2": null, "ionisation_energy_eV": null, "electron_affinity_eV": null}, "structure": {"cell": {"a": 2.88, "c": 12.26}, "sites": [["Ag", "2c", "1/3", "2/3", 0.25], ["Al", "2a", 0, 0, 0], ["O", "4f", "1/3", "2/3", 0.0779]], "relaxed_in": "r²SCAN", "starting_structure": "a measured one from the Crystallography Open Database", "slab": {"atoms": 64, "thickness_A": 19.6, "surface_cell": {"a": 2.88, "b": 12.59, "gamma": 83.4}}}, "ground_state": {"method": "r²SCAN", "program": "dft", "energy_above_hull_meV_per_atom": 0, "magnetic_order": "none"}, "notes_on_the_results": {"notes": ["As cut, the slab has an electric field inside, from a polar cut or from charge that passes between its sides, and it wasn't relaxed. Another termination of this face needn't have one. Such a field tilts a slab's levels, and makes its energy depend on its thickness. So its figures are unreliable, and none is given as a value."], "on_the_method": {"known_error": "None applies, since it gives no value."}}, "run_times": {"this_property": ["The learned potential PET-OMat, first guess at the structure, which DFT may not use (8 atoms): 9 s on 4 vCPUs (AMD EPYC).", "The learned potential PET-OMat, screening and relaxations of candidate slabs, 4 runs (at most 128 atoms): from 52 s (1 face) to 4.7 min (13 faces) on 16 vCPUs, summing to 8.9 min.", "r²SCAN relaxation in a fixed cell, 7 runs (cell with vacuum): from 17 s (40 atoms, 12 k-points, 4 steps) to 4.8 min (112 atoms, 26 k-points, 6 steps) on 16 vCPUs, summing to 11 min.", "r²SCAN single point, 8 runs: from 7 s (8 atoms, 140 k-points) to 80 s (8 atoms, 3,021 k-points) on 4 vCPUs (AMD EPYC), summing to 3.7 min.", "r²SCAN single point, 11 runs (cell with vacuum): from 17 s (88 atoms, 2 k-points) to 6.8 min (112 atoms, 57 k-points) on 16 vCPUs (AMD EPYC), summing to 23 min.", "r²SCAN single point with band energies, 2 runs (cell with vacuum): 45 s (64 atoms, 14 k-points, bands at 27 k-points) and 1.7 min (136 atoms, 6 k-points, bands at 14 k-points) on 16 vCPUs (AMD EPYC).", "r²SCAN single point with band energies, 2 runs (8 atoms, bands at 1 k-point): 4 s (98 k-points) and 5 s (128 k-points) on 4 vCPUs (AMD EPYC).", "HSE06 single point with band energies (8 atoms, 128 k-points, bands at 2 k-points): 10 s on 16 vCPUs (AMD EPYC).", "HSE06 single point, 3 runs (cell with vacuum): from 2.1 min (40 atoms, 5 k-points) to 44 min (72 atoms, 7 k-points) on 16 vCPUs (AMD EPYC), summing to 68 min.", "Together these used 30 vCPU-hours.", "These runs were for 4 cuts of its faces together."]}}